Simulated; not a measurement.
{"material": "TiH₂ on AlN(0001)", "family": "contacts to nitride semiconductors", "design": {"semiconductor": "AlN", "face": "(0001)", "contact": "TiH2"}, "name": "TiH₂ on AlN(0001)", "semiconductor": "AlN", "semiconductor_face": "(0001)", "contact": "TiH2", "contact_structure": "relaxed from COD 2310984", "contact_space_group": "I4/mmm", "spin": "none, so any magnetic order is left out", "terminating_element": null, "segregated_element": null, "method": "Periodic cells of alternating semiconductor and contact, each with two interfaces and its own orientation of the contact, which takes the strain. The learned potential PET-MAD chose each cell's endings and arrangement. Our DFT code then relaxed all but the semiconductor's middle in r²SCAN (PAW, 480 eV). A barrier joins r²SCAN's Fermi level to the bulk's HSE06 band edges through the electrostatic potential in that middle, with spin–orbit coupling in the valence edge. It is the named face's, and the interface energy is the mean of that face's and the opposite one's. The interface energy is against the bulk semiconductor and the strained contact, whose strain energy is the learned potential's, at the chemical potentials given, which are in the middle of any range that is left free, and against the pure element for any added atoms. That with no reservoir has each cell at the potentials that favour it least, of those that the two crystals allow. A relaxation has settled once its forces are under 0.12 eV/Å and the next step promises under 0.03 eV, or once they are under 0.35 eV/Å and two steps have gained under 0.03 eV.", "check_against_measurements": {"summary": "This method failed its comparison with measurements on such contacts. Against published electron barriers of 13 contacts on GaN and AlN, it was 1.16 eV off (root mean square), though studies of n-type and p-type layers differ by more than that among themselves. Within one study, the difference between two contacts was 1.00 eV off, which is worse than the 0.42 eV of predicting none. AlGaN₂, BN, most compounds and interface energies are unchecked. That comparison came before the search was made to favour stoichiometric faces, and a rerun of most of its cases was still worse than predicting none. The calculated gaps of GaN and AlN are 3.15 and 5.61 eV, against a measured 3.43 (Liu et al., MRS Proceedings) and 6.02 (Physical Review B 82, 075208, 2010). So these values are this method's, and aren't known to be a real contact's.", "properties": {}}, "notes": ["with one cell, the barrier is that of the arrangement found, and another search could give a different one", "on this polar face the barrier is rough, as the potential's slope in the semiconductor's middle is followed in a straight line to the face", "every interface is clean and at 0 K; the search lets the outer 3 to 4 Å of each crystal mix, which for a reactive metal can take up most or all of the contact, as that may be only 11 Å thick", "the search is short and can miss the lowest arrangement, and the barriers have no image lowering or band bending", "the k-mesh is shifted to leave out the zone's centre, so states at a band's very edge aren't sampled; a negative barrier means that the Fermi level lies in the band, and its size is rough", "VASP supplied the band edges' small steps from the k-mesh to the true extrema, and the spin–orbit shift", "in choosing the cells, any more or less N than a stoichiometric face has was priced at whichever end of the semiconductor's range of chemical potentials favours it least", "the search could add or remove outer atoms, so the element that meets the contact needn't be the one that usually ends this face"], "caution": "Some of these results are doubtful; see the notes after them.", "electron_barrier_eV": 2.13, "hole_barrier_eV": 3.47, "hse06_band_gap_eV": 5.61, "interface_energy_J_per_m2": 1.86, "interface_energy_with_no_reservoir_J_per_m2": 1.86, "values_are": "means over the cells", "cells_without_a_result": 0, "barrier_standard_error_eV": 0.27, "barrier_standard_error_is": "from the 0.27 eV by which such a contact's cells usually scatter", "chemical_potentials_against_the_elements_eV": {"Al": -1.63, "N": -1.63, "Ti": -0.82, "H": -0.41}, "cells": [{"contact_face": "(101)", "contact_strains_percent": [2.4, -2.8], "area_angstrom2": 25.1, "formula": "H30Al27N27Ti15", "electron_barrier_eV": 2.13, "hole_barrier_eV": 3.47, "interface_energy_J_per_m2": 1.86, "rough_electron_barrier_at_the_opposite_face_eV": 0.5, "k_mesh": [6, 6, 1], "largest_force_eV_per_angstrom": 0.086, "relaxation_settled": true, "thickest_mixed_layer_angstrom": 0.0, "contact_atoms": 45, "contact_atoms_over_3.6_angstrom_from_the_semiconductors": 30, "structure_from_the_learned_potential": {"lattice_angstrom": [[0.0, 5.38, 0.0], [-4.659, -2.69, 0.0], [-1.632, -2.72, 35.903]], "species": ["H", "H", "H", "Ti", "Ti", "Ti", "H", "H", "H", "H", "H", "H", "Ti", "Ti", "Ti", "N", "N", "N", "Al", "Al", "Al", "N", "N", "N", "Al", "Al", "Al", "N", "N", "N", "Al", "Al", "Al", "N", "N", "N", "Al", "Al", "Al", "N", "N", "N", "Al", "Al", "Al", "N", "N", "N", "Al", "Al", "Al", "N", "N", "N", "Al", "Al", "Al", "N", "N", "N", "Al", "Al", "Al", "N", "N", "N", "Al", "Al", "Al", "H", "H", "H", "H", "H", "H", "Ti", "Ti", "Ti", "H", "H", "H", "H", "H", "H", "Ti", "Ti", "Ti", "H", "H", "H", "H", "H", "H", "Ti", "Ti", "Ti", "H", "H", "H"], "cartesian_positions_angstrom": [[-1.515, 2.702, -15.15], [-3.068, 0.013, -15.15], [-4.621, 2.702, -15.15], [-1.518, 4.497, -14.484], [-4.624, -0.883, -14.484], [-3.071, 1.807, -14.484], [-3.074, 3.596, -13.812], [-4.627, 0.906, -13.812], [-1.521, 0.906, -13.812], [-3.098, 1.79, -12.547], [-4.651, -0.9, -12.547], [-1.545, 4.48, -12.547], [0.006, 3.582, -11.907], [-1.547, 0.892, -11.907], [-3.1, 3.582, -11.907], [-4.656, 2.689, -10.38], [-3.102, -0.001, -10.38], [-1.55, 2.689, -10.38], [-3.102, 1.791, -9.65], [-4.655, -0.898, -9.65], [-1.549, 4.481, -9.65], [-3.106, 1.793, -7.805], [-4.658, -0.896, -7.805], [-1.552, -0.897, -7.805], [-1.553, 2.689, -7.158], [-4.659, 2.69, -7.158], [-3.106, -0.0, -7.158], [-3.106, -0.001, -5.294], [0.0, -0.001, -5.294], [-1.553, 2.689, -5.294], [-0.0, 1.793, -4.659], [-1.553, 4.483, -4.659], [-3.106, 1.793, -4.659], [0.0, 1.793, -2.781], [-1.553, 4.483, -2.781], [-3.106, 1.793, -2.781], [-3.106, 0.0, -2.193], [0.0, 0.0, -2.193], [-1.553, 2.69, -2.193], [-3.106, 0.0, -0.294], [0.0, 0.0, -0.294], [-1.553, 2.69, -0.294], [0.0, 1.793, 0.294], [-1.553, 4.483, 0.294], [-3.106, 1.793, 0.294], [0.0, 1.793, 2.193], [-1.553, 4.483, 2.193], [-3.106, 1.793, 2.193], [-3.106, 0.0, 2.781], [0.0, 0.0, 2.781], [-1.553, 2.69, 2.781], [-3.107, -0.0, 4.689], [-0.0, -0.0, 4.69], [-1.554, 2.69, 4.689], [-0.001, 1.793, 5.26], [-1.554, 4.483, 5.26], [-3.107, 1.793, 5.26], [-1.554, 4.483, 7.178], [-0.001, 1.793, 7.178], [-3.107, 1.794, 7.178], [-0.001, 0.0, 7.733], [-1.554, 2.69, 7.733], [-3.107, 0.001, 7.733], [-0.002, 0.0, 9.661], [-1.555, 2.69, 9.661], [-3.108, 0.0, 9.661], [-1.555, -0.896, 10.195], [-3.108, 1.793, 10.195], [-0.002, 1.794, 10.195], [-1.553, 4.477, 11.842], [-3.106, 1.788, 11.842], [-4.659, -0.902, 11.842], [-1.551, 2.692, 13.101], [-3.104, 0.003, 13.101], [-4.657, -2.687, 13.101], [-3.105, 1.796, 13.696], [-1.552, -0.894, 13.696], [-4.658, -0.894, 13.696], [-4.661, 0.898, 14.356], [-3.108, -1.792, 14.356], [-1.556, 0.898, 14.356], [-3.123, 1.787, 15.634], [-4.676, -0.903, 15.634], [-1.57, 4.477, 15.634], [-3.125, 3.581, 16.266], [-0.019, 3.581, 16.266], [-1.572, 0.891, 16.266], [-1.573, 2.682, 16.915], [-3.126, -0.008, 16.915], [-0.02, 5.372, 16.915], [-3.133, 3.574, 18.19], [-0.027, 3.574, 18.19], [-1.58, 0.885, 18.19], [-3.135, -0.011, 18.84], [-0.029, 5.369, 18.84], [-1.582, 2.679, 18.84], [-1.583, 4.47, 19.494], [-3.136, 1.78, 19.494], [-0.03, 1.78, 19.494]]}, "structure_relaxed_in_r2scan": {"lattice_angstrom": [[0.0, 5.38, 0.0], [-4.659, -2.69, 0.0], [-1.586, -2.736, 35.992]], "species": ["H", "H", "H", "Ti", "Ti", "Ti", "H", "H", "H", "H", "H", "H", "Ti", "Ti", "Ti", "N", "N", "N", "Al", "Al", "Al", "N", "N", "N", "Al", "Al", "Al", "N", "N", "N", "Al", "Al", "Al", "N", "N", "N", "Al", "Al", "Al", "N", "N", "N", "Al", "Al", "Al", "N", "N", "N", "Al", "Al", "Al", "N", "N", "N", "Al", "Al", "Al", "N", "N", "N", "Al", "Al", "Al", "N", "N", "N", "Al", "Al", "Al", "H", "H", "H", "H", "H", "H", "Ti", "Ti", "Ti", "H", "H", "H", "H", "H", "H", "Ti", "Ti", "Ti", "H", "H", "H", "H", "H", "H", "Ti", "Ti", "Ti", "H", "H", "H"], "cartesian_positions_angstrom": [[-1.528, 2.695, -15.146], [-3.081, 0.006, -15.146], [-4.634, 2.695, -15.146], [-1.529, 4.485, -14.476], [-4.635, -0.894, -14.476], [-3.082, 1.796, -14.476], [-3.086, 3.589, -13.774], [-4.639, 0.899, -13.774], [-1.533, 0.899, -13.774], [-3.1, 1.793, -12.534], [-4.653, -0.897, -12.534], [-1.547, 4.483, -12.534], [0.002, 3.585, -11.841], [-1.551, 0.895, -11.841], [-3.104, 3.585, -11.841], [-4.658, 2.69, -10.281], [-3.105, 0.0, -10.281], [-1.552, 2.69, -10.281], [-3.104, 1.793, -9.653], [-4.658, -0.897, -9.653], [-1.552, 4.483, -9.653], [-3.105, 1.793, -7.763], [-4.658, -0.897, -7.763], [-1.552, -0.896, -7.763], [-1.552, 2.69, -7.171], [-4.658, 2.69, -7.171], [-3.105, -0.0, -7.171], [-3.105, -0.0, -5.274], [0.0, 0.0, -5.274], [-1.553, 2.69, -5.274], [0.0, 1.793, -4.677], [-1.552, 4.483, -4.677], [-3.106, 1.793, -4.677], [0.0, 1.793, -2.781], [-1.553, 4.483, -2.781], [-3.106, 1.793, -2.781], [-3.106, 0.0, -2.193], [0.0, 0.0, -2.193], [-1.553, 2.69, -2.193], [-3.106, 0.0, -0.294], [0.0, 0.0, -0.294], [-1.553, 2.69, -0.294], [0.0, 1.793, 0.294], [-1.553, 4.483, 0.294], [-3.106, 1.793, 0.294], [0.0, 1.793, 2.193], [-1.553, 4.483, 2.193], [-3.106, 1.793, 2.193], [-3.106, 0.0, 2.781], [0.0, 0.0, 2.781], [-1.553, 2.69, 2.781], [-3.108, 0.001, 4.673], [-0.003, 0.001, 4.673], [-1.555, 2.691, 4.673], [-0.002, 1.794, 5.273], [-1.556, 4.484, 5.273], [-3.109, 1.795, 5.273], [-1.558, 4.486, 7.165], [-0.006, 1.795, 7.165], [-3.111, 1.795, 7.165], [-0.005, 0.002, 7.766], [-1.559, 2.692, 7.766], [-3.112, 0.002, 7.766], [-0.008, 0.003, 9.658], [-1.561, 2.693, 9.658], [-3.114, 0.004, 9.658], [-1.561, -0.894, 10.25], [-3.114, 1.797, 10.25], [-0.008, 1.796, 10.25], [-1.567, 4.489, 11.856], [-3.12, 1.799, 11.856], [-4.673, -0.891, 11.856], [-1.573, 2.698, 13.096], [-3.126, 0.008, 13.096], [-4.678, -2.682, 13.096], [-3.125, 1.801, 13.701], [-1.572, -0.889, 13.701], [-4.678, -0.889, 13.701], [-4.678, 0.902, 14.366], [-3.125, -1.787, 14.366], [-1.572, 0.902, 14.366], [-3.122, 1.791, 15.666], [-4.675, -0.899, 15.666], [-1.569, 4.481, 15.666], [-3.122, 3.583, 16.314], [-0.016, 3.583, 16.314], [-1.569, 0.893, 16.314], [-1.569, 2.684, 16.973], [-3.122, -0.006, 16.973], [-0.016, 5.374, 16.973], [-3.114, 3.563, 18.251], [-0.008, 3.563, 18.251], [-1.561, 0.873, 18.251], [-3.112, -0.026, 18.91], [-0.006, 5.353, 18.91], [-1.559, 2.663, 18.91], [-1.561, 4.455, 19.575], [-3.114, 1.766, 19.575], [-0.008, 1.766, 19.575]]}}], "notes_on_the_results": {"notes": ["the learned potential has this contact's own cell up to 6% from r²SCAN's, so its choice of cells, and the strain energy that the interface energy rests on, are less sure"]}, "run_times": ["structure search with the learned potential PET-MAD, 2 runs (99 to 231 atoms): 610 to 1,414 s each on 16 vCPUs (AMD EPYC).", "r²SCAN relaxation in our DFT code (99 atoms): 334 s on 16 vCPUs (Intel Xeon).", "r²SCAN single point in our DFT code (99 atoms): 152 s on 16 vCPUs (AMD EPYC)."]}